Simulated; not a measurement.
{"film": "amorphous Ga₂O₃", "defect": "an oxygen vacancy", "series": "Oxygen vacancies in amorphous Ga₂O₃, from site to site", "method": "Plane-wave PAW DFT in our DFT code, at the one k-point (¼, ¼, ¼) and at the film's own fixed lattice. r²SCAN found the structures, with the middle of a smooth cutoff at 330 eV in the searches and then at 540 eV. HSE06, DD-PBE0 and HISS are single points at those structures, at 510 eV. DD-PBE0 has 1/ε∞ = 0.307 of exact exchange, by the film's calculated ε∞, and HISS is a double range-separated hybrid. An even number of electrons was relaxed without spin, and then tested for a lower magnetic state in r²SCAN, but in the hybrids only at saddles with a narrow gap. \"HSE06, relaxed\" is no single point, but has each structure converged again in HSE06. At each charge DFT relaxed starting structures about the site, and for a full shell that stayed there a learned potential proposed more. The lowest form at the site was taken, which needn't be the lowest in the cell. Where hops were searched, it then settled, step by step, into any lower minimum that it reaches with its electrons kept, either over less than 0.2 eV or, if that minimum is no hop away, by a way no higher than its lowest hop. Values are for the settled form unless they say otherwise. A vacancy lies at that O site of the perfect film which is left over when all O are matched to those by the least movement, so it can move while trapped electrons stay on some of the same metals. An ionised one often settles at another site, and its main level then includes that move. Annealing, which wasn't done, would let an ionised one find lower sites and the glass close up further about it, and so raise its levels. A formation energy has the Fermi level at the conduction edge, counts O from ½O₂ and H from ½H₂ at rest, and has Kumagai and Oba's correction for a charge's images. A level (q/q′) is the Fermi level at which those charges tie. Levels are counted from the same method's conduction edge in the perfect cell, with its atoms at rest, so a negative one is in the gap and a positive one in the band. That edge is at Γ, from a 2×2×2 mesh. Electrons that spread over more than a quarter of the atoms are the band's, and give no value. Atoms' shares and charges, lengths and harmonic wavenumbers are r²SCAN's. A free energy adds the ideal gas and three modes for each atom that comes or goes, and no other change in the film's vibrations or edges. To see whether the glass itself had relaxed, each full shell's form was undone, with any missing O put back in the best of up to 25 holes. A form one hop away wasn't, and may include such a gain. It's the end of one of the lowest few hops, and others may end lower. In, Ga and Zn count as bonded to O within 2.65, 2.35 and 2.5 Å, and to H within 2.45, 2.2 and 2.25. A bond to O is broken or made if it passes that by 0.15 Å on both sides. Coordinates are in Å from the O, the vacant site, the H or the middle of two H.", "film's_making": "The film is modelled by 8 cubic, periodic and stoichiometric cells of 180 atoms, with no surface and no hydrogen of their own. A learned potential cooled each from a melt, at 10 K/ps from 1,900 to 700 K, at no pressure. r²SCAN relaxed the cells to zero pressure, though a cube keeps a shear stress of about 1 GPa, and aged them: it put a vacancy (neutral, and +2) or a proton at each O, or a hydride beside each metal atom, relaxed, undid that and relaxed again, and kept any form that was over 0.04 eV lower with no O–O or metal–metal bond. A wider search can still find lower ones. A sputtered or ALD film isn't made so, and its structure may differ.", "known_errors": "At 34 sites r²SCAN's search was repeated with twice the effort and another seed. Of their 60 forms, 49 kept their energy within 0.05 eV. Seven came out lower, by up to 0.4 eV (about 30% of r²SCAN's gap), and four higher, by up to 0.75. Forms in five compositions were relaxed again in cells eight times as large, in r²SCAN at the lower cutoff and with no new search. Some bare vacancies then gave their electrons to the band, and fell by 0.4 to 1.5 eV (30% of r²SCAN's gap or more), so the small cell can hold forms that a film wouldn't. They were all three neutral ones whose filled level lay within 0.3 eV of the conduction edge, three of 13 from there to 0.7, and seven of nine at +1 within 0.6, but none of 13 deeper forms. With electrons kept at the defect, 39 levels moved by 0.05 eV (root mean square; 4% of that gap), and 81 formation energies by 0.06, but 20 others, in which more than five atoms move over 0.5 Å, by 0.18 (15%). At the same structures, 16 r²SCAN levels differed in VASP by 0.04 eV, and 40 formation energies by 0.07 (root mean squares; 3 and 5% of the gap). From each method's conduction edge, 29 levels lay on average 0.57 eV higher in r²SCAN than in the RPA with G₀W₀'s edge, and 0.40 higher in HSE06 (19 and 14% of G₀W₀'s gap). DD-PBE0's and HISS's differed from the RPA's by 2 and 5% of it (root mean squares), though their gaps are 17% wider. Where the ionised vacancy barely stays at its site, how far it settles depends on the search. ", "lab_check": "We found no measured thermodynamic level or formation energy of this defect in an amorphous film, so those and their trends with composition are unchecked. In crystalline ZnO, each method makes the vacancy deep, with no stable +1 charge, as is observed. Its filled level's depth there was 32% (1.0 eV) less than its absorption peak's energy in HSE06, which misses our bar of 0.8 eV, and 9 to 11% less in DD-PBE0 and HISS. With no bar set, 53 neutral vacancies' filled levels in amorphous InGaZnO₄ were compared with the mean optical depths of states in two sorts of transistor, which were put down to vacancies only by comparison with DFT. On average HSE06's were 17 and 31% too shallow, DD-PBE0's 36 and 13% too deep, and HISS's within 15%. HSE06's gap of amorphous InGaZnO₄ is 21% under measured ones, and DD-PBE0's and HISS's are 8 to 9% over.", "cell": {"atoms": "Ga72 O108", "side_Å": 12.8, "film's_density_g/cm³": 5.26}, "site": "cell 7, site 131 (Ga3), an O that was chosen at random, apart from its cell's others", "that_O_in_the_perfect_film": {"its_metals_(and_how_many_O_each_has)": "Ga at 1.87 Å (4 O), Ga at 1.88 Å (4 O), Ga at 1.90 Å (5 O)", "Bader_charge_e": -1.32, "electron's_potential_energy_over_the_mean_at_O_eV": -0.08, "atoms_within_3.5_Å_xyz": "O 0.00 0.00 0.00; Ga 0.80 1.61 0.51; Ga 1.15 -1.05 -1.05; Ga -1.64 -0.88 0.37; O 0.52 -2.56 -0.21; O -2.26 -0.34 -1.40; O 1.44 2.09 -1.16; O 2.31 1.04 1.45; O 0.08 0.26 2.94; O -0.44 2.57 1.43; O -1.26 -1.84 2.00; O 1.13 -0.42 -2.75; O -1.29 2.73 -1.30; Ga 0.27 -2.87 1.64; O 1.93 -1.79 2.07; Ga -2.45 1.40 -1.80; O 2.94 -1.50 -0.76; Ga 1.85 -0.11 2.84; O -3.24 -0.15 1.15; O -2.27 -2.62 -0.39"}, "cell's_gap_eV": {"r²SCAN": 2.29, "HSE06": 3.44, "DD-PBE0": 4.74, "HISS": 4.49, "HSE06, relaxed": 3.46}, "calculated_static_permittivity_in_the_correction": 11.1, "charges": [{"charge": "+2", "starting_structures": "31, of which 3 went to another place or bonding", "film's_change": {"furthest_move": "Ga by 1.42 Å", "move_over_0.5_Å": "3 Ga and 3 O", "bonds_broken": "2 Ga–O", "bonds_made": "5 Ga–O"}, "atoms_within_3.5_Å_xyz": "O 0.12 -1.54 -0.17; Ga 1.36 -0.38 -1.03; Ga -1.67 -1.04 0.36; O 1.06 1.50 -0.95; O -2.19 -0.36 -1.36; O 0.05 0.30 2.75; Ga 1.35 2.31 0.72; O 2.46 0.93 1.36; O -0.29 2.73 1.39; O -1.35 -1.90 2.07; O 1.18 -0.45 -2.86; Ga 0.28 -2.75 1.74; Ga 1.83 -0.08 2.77; O -1.35 2.74 -1.30; O 2.87 -1.50 -0.74; O 1.91 -1.80 2.05; Ga -2.44 1.38 -1.82; O -3.22 -0.20 1.15", "formation_energy_eV": {"r²SCAN": 4.16, "HSE06": 4.55, "DD-PBE0": 5.77, "HISS": 5.86, "HSE06, relaxed": 4.59}, "of_which_the_images'_correction_in_r²SCAN_eV": 0.45}, {"charge": "+1", "starting_structures": "6, of which 1 gave electrons to the conduction band", "trapped_electrons": {"of_the_highest_filled_level": "Ga with 3 O has 45% (and gains 0.59 e)"}, "film's_change": {"furthest_move": "O by 1.10 Å", "move_over_0.5_Å": "6 O and 3 Ga", "bonds_broken": "4 Ga–O", "bonds_made": "4 Ga–O"}, "trapped_electrons'_Kohn–Sham_level_eV": {"r²SCAN": -1.06, "HSE06": -1.68, "DD-PBE0": -2.81, "HISS": -2.33, "HSE06, relaxed": -1.73}, "formation_energy_eV": {"r²SCAN": 4.49, "HSE06": 4.55, "DD-PBE0": 5.17, "HISS": 5.36, "HSE06, relaxed": 4.56}, "of_which_the_images'_correction_in_r²SCAN_eV": 0.13}, {"charge": "0", "starting_structures": "27, of which 3 gave electrons to the conduction band", "trapped_electrons": {"of_the_highest_filled_level": "Ga with 3 O has 21% (and gains 0.75 e), Ga with 3 O has 15% (and gains 0.48 e)", "closest_of_those_metals": "Ga–Ga at 2.46 Å, against 3.49 in the perfect film"}, "film's_change": {"furthest_move": "O by 1.09 Å", "move_over_0.5_Å": "5 O and 2 Ga", "bonds_broken": "5 Ga–O", "bonds_made": "3 Ga–O"}, "atoms_within_3.5_Å_xyz": "Ga -1.29 -0.29 0.53; Ga 0.53 1.36 0.47; O 0.12 -2.17 -0.33; O -2.16 -0.29 -1.24; O 1.33 1.93 -1.15; O 2.13 0.94 1.44; Ga 1.35 -1.88 -1.64; O -1.32 -1.69 1.89; O 0.04 0.29 2.99; O -0.38 2.64 1.49; O 1.20 -0.49 -2.81; Ga 0.15 -2.79 1.55; O 1.85 -1.80 1.96; Ga -2.45 1.47 -1.74; O -1.35 2.82 -1.19; Ga 1.79 -0.18 2.90; O -3.20 -0.01 1.24; O 3.01 -1.56 -0.81", "trapped_electrons'_Kohn–Sham_level_eV": {"r²SCAN": -1.77, "HSE06": -2.59, "DD-PBE0": -3.76, "HISS": -3.33, "HSE06, relaxed": -2.59}, "formation_energy_eV": {"r²SCAN": 3.6, "HSE06": 3.39, "DD-PBE0": 3.52, "HISS": 3.85, "HSE06, relaxed": 3.38}}], "level_(+2/0)_from_the_conduction_edge_eV": {"r²SCAN": -0.28, "HSE06": -0.58, "DD-PBE0": -1.13, "HISS": -1.01, "HSE06, relaxed": -0.6}, "stable_charge_at_the_conduction_edge,_before_any_hop": {"r²SCAN": "0", "HSE06": "0", "DD-PBE0": "0", "HISS": "0", "HSE06, relaxed": "0"}, "those_methods_agree_on_it": true, "levels_with_every_charge_at_the_chosen_site_eV": {"(+2/+1)": {"r²SCAN": 0.32, "HSE06": 0.0, "DD-PBE0": -0.6, "HISS": -0.51, "HSE06, relaxed": -0.02}, "(+1/0)": {"r²SCAN": -0.89, "HSE06": -1.16, "DD-PBE0": -1.66, "HISS": -1.51, "HSE06, relaxed": -1.18}}, "correlation_energy_U_there,_the_second_electron's_level_less_the_first's_eV": {"r²SCAN": -1.21, "HSE06": -1.16, "DD-PBE0": -1.06, "HISS": -1.0, "HSE06, relaxed": -1.16}, "repeats": [{"method": "r²SCAN in VASP 6.6.1, with its usual PAW potentials (In_d, Ga_d, Zn, O and H), at 600 eV and at the same k-point and structures. Where a filled level lies within 0.5 eV of the conduction edge, the lower of a singlet and a triplet is taken. A charged cell's PBEsol start warns of BRMIX, as it begins from neutral atoms. The gases, the alignment, the gap and the edge are VASP's own, the last two from a run at Γ alone.", "cell's_gap_eV": 2.25, "formation_energy_by_charge_eV": {"+2": 4.12, "0": 3.6}, "level_(+2/0)_from_the_conduction_edge_eV": -0.26}], "notes": ["At charge +2, the film doesn't go back once the defect is undone, but in r²SCAN stays 0.76 eV over where it began."], "note_on_the_runs": "A run of rough relaxations has up to four, with the time of all and the steps of the longest.", "run_times": ["rough r²SCAN relaxations of a search, in our DFT code, 45 runs (179 to 180 atoms): 71 to 829 s each on 8 vCPUs (AMD EPYC).", "relaxations with a learned potential, and not DFT, 2 runs (179 atoms): 8 to 9 s each on one shared H100.", "r²SCAN relaxation and single point, in our DFT code, 5 runs (179 to 180 atoms): 194 to 367 s each on 8 vCPUs (AMD EPYC).", "single points in HSE06, DD-PBE0, HISS, with the search for lower states, in our DFT code, 4 runs (179 to 180 atoms): 42 to 87 s each on one H200.", "HSE06 relaxation and single point, in our DFT code, 4 runs (179 to 180 atoms): 19 to 40 s each on one H200.", "rough r²SCAN relaxations of a search, in our DFT code, 4 runs (179 atoms): 197 to 302 s each on 4 vCPUs (AMD EPYC).", "the molecule O₂ in each method, in our DFT code (2 atoms): 46 s on one H200.", "r²SCAN force constants by finite differences, in our DFT code (180 atoms): 267 s on 8 vCPUs (AMD EPYC).", "rough r²SCAN relaxations of a search, in our DFT code (180 atoms): 12 s on one H200.", "r²SCAN relaxation and single point, in our DFT code (180 atoms): 14 s on one H200.", "single points in r²SCAN, HSE06, DD-PBE0, HISS, with the search for lower states, in our DFT code (180 atoms): 116 s on one H200.", "single points in HSE06, with the search for lower states, in our DFT code (180 atoms): 36 s on one H200."]}